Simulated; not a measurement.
{"formula": "Mn2PtSe6", "space_group": "C2/m", "property": "refractive index and optical absorption", "method": {"name": "r²SCAN+rVV10 by independent particles, moved to HSE06's gap, without excitons, local fields, phonons or spin–orbit coupling", "program": "dft", "known_error": "In our test on PbTe, whose gap spin–orbit coupling nearly closes, this method falsely made it a solar cell of 28% efficiency."}, "notes": ["In a magnet one shift for all transitions is crude, and those within an ion's own shell, which colour many such crystals, are missing. Local fields would lower the index and the absorption most for light polarised perpendicular to its layers. In our tests on four layered semiconductors, that index less the one within the layers was 0.2 to 0.6 too high, so a large birefringence may be half the real one, and a small one many times too small or of the wrong sign. If p, d or f levels of Pt form a band edge, spin–orbit coupling mixes them, which can brighten a weak or forbidden transition, though not one that parity forbids.", "Spin–orbit coupling, which is left out, may change the gap and this spectrum.", "HSE06 can hold up moments and open a false gap in a compound that is really a metal, as many with one d electron or a mixed valence are.", "The onsets share the error of HSE06's gap. In our tests on 44 magnetic insulators of 3d metals, HSE06 missed the measured gap, mostly an edge of absorption, by 0.7 eV on average, and was usually too wide.", "The remaining notes are on the crystal's structure and ground state.", "The ground state's band edges weren't searched for again with spin–orbit coupling, so its gap with that may be too wide. The ground state's two gaps alone don't show whether spin–orbit coupling has inverted the bands.", "r²SCAN+rVV10 can choose the wrong magnetic order, or give one to a crystal that really has none."], "caution": "Some of these results are doubtful; see the notes after them.", "values": {"refractive_index_at_long_wavelengths": 4.33, "electronic_permittivity": 18.8, "refractive_index_at_589_nm": 3.6, "refractive_index_at_589_nm_by_polarisation": {"at 48° from c": 3.87, "at 34° from a": 3.14, "along b": 3.82}, "birefringence_at_long_wavelengths": 0.856, "birefringence_at_589_nm": 0.729, "abbe_number": null, "onset_of_direct_absorption_at_1_per_μm_eV": 0.73, "onset_above_band_gap_eV": 0.45, "onset_of_direct_absorption_at_10_per_μm_eV": 1.04, "direct_absorption_at_589_nm_per_μm": 50, "efficiency_of_an_ideal_solar_cell_0.5_μm_thick_by_direct_absorption_percent": 3.5}, "structure": {"cell": {"a": 15.77, "b": 3.601, "c": 7.211, "beta": 104.14}, "sites": [["Mn", "4i", 0.3316, 0, 0.6649], ["Pt", "2a", 0, 0, 0], ["Se", "4i", 0.1641, 0, 0.0948], ["Se", "4i", 0.1696, 0, 0.5735], ["Se", "4i", 0.4939, 0, 0.7567]], "relaxed_in": "r²SCAN+rVV10", "starting_structure": "a calculated one from the Alexandria database"}, "ground_state": {"method": "r²SCAN+rVV10", "program": "dft", "energy_above_hull_meV_per_atom": 21, "magnetic_order": "antiferromagnetic"}, "notes_on_the_results": {"notes": ["Spin–orbit coupling takes much of r²SCAN+rVV10's gap, so this spectrum, which lacks it, may be far from the real one.", "Every transition is moved up by 0.03 eV, which makes the least direct gap 0.32 eV, as in HSE06. The band gap in HSE06 is 0.28 eV, and without phonons nothing is absorbed between the two.", "The transition across r²SCAN+rVV10's least direct gap is forbidden or nearly so: its Kane energy 2|p|²/m is under 0.01 eV. The first transition at that point whose mean Kane energy is 1 eV or more lies 1.08 eV higher.", "Direct absorption that is under 1 per μm, but can still matter in a thick piece, begins at the least direct gap of 0.32 eV.", "The polarisations' onsets lie close together: their spread, from where one reaches 1 per μm to where all do, is 0.07 eV.", "Up to 7 eV, the mean ε₂, smoothed, has peaks of 19 at 1.5 eV and 15 at 2.9 eV.", "Light of 589 nm lies above the direct gap, so the index there is the real part of a complex one, which we haven't tested and which can change fast with the wavelength. The mean index doesn't rise from 656 nm to 486, where it is 3.89 and 3.28, so it has no Abbe number.", "Sunlight (AM1.5G) offers 69.0 mA/cm² above the band gap of 0.28 eV, of which a film 500 nm thick on a mirror, with no reflection at its front, absorbs 60.0. With only the radiative loss of a perfect absorber with that gap, a film's efficiency would be 3.5%.", "The remaining notes are on the crystal's structure and ground state.", "Calculated moments can open a gap as narrow as this crystal's in one that is really a metal, as r²SCAN's do in TaSe₂, though a real gap may also be wider."]}, "run_times": {"this_property": ["HSE06 single point with band energies, 3 runs (18 atoms, 24 k-points, spin-polarised): from 2.7 min (bands at 11 k-points) to 3.1 min (bands at 10 k-points) on 16 vCPUs (AMD EPYC), summing to 8.5 min.", "PBEsol+U single point, 6 runs (18 atoms, 12 k-points, spin-polarised): 15 to 37 s each on 4 vCPUs (AMD EPYC), summing to 2.6 min.", "PBEsol+U search for the lowest filling of the orbitals (18 atoms, 12 k-points, spin-polarised, light settings): 47 s on 4 vCPUs (AMD EPYC).", "HSE06 single point with band energies (18 atoms, 24 k-points, bands at 8 k-points, spin-polarised): 20 min on 16 vCPUs (AMD EPYC).", "r²SCAN+rVV10 single point with independent-particle optics, 2 runs (18 atoms, 300 k-points, spin-polarised): 2.4 min (1 k-point for the optics, 53 empty bands) and 74 min (105 empty bands) on 16 vCPUs (AMD EPYC).", "Together these used 28 vCPU-hours."]}}